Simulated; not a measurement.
{"formula": "Y2CoCuGe4", "space_group": "Amm2", "property": "optical response and colour of a metal", "method": {"name": "r²SCAN", "program": "dft", "known_error": "In our tests on 21 metals, its reflectance near 633 nm missed the measured one by 4 percentage points in the median, but by 19 to 28 in copper, TiN and AuAl₂, and in an earlier test by 38 in VN."}, "notes": ["The spectrum is that of independent particles, without local fields or spin–orbit coupling. The free electrons' damping isn't calculated, but taken as 0.1 eV. The transitions between bands are smeared by 0.1 eV, and their lifetimes, which would smooth peaks and dips, are left out.", "A reflectance is a flat surface's at normal incidence, and the colour is that of its mirror reflection in daylight. They and ε are means over polarisations. The film is free-standing and has that mean ε, and the sunlight is AM1.5G. The sphere is far smaller than the wavelength, and a value for a range is a mean over photon energy.", "The lowest plasmon is taken as the first energy at which ε₁ rises through zero with an ε₂ under 2, or under 5 if that zero is sharp. The strongest peak of energy loss can lie far higher. Over 8 eV ε₁ often grazes zero, so the plasmon can be many eV wide, and another zero could have counted. Its energy hasn't been tested against measurement.", "The remaining notes are on the crystal's structure and ground state.", "r²SCAN puts the magnetic metals Cr, Fe and Co too low in energy beside many of their compounds, so one that has been made can seem unstable, most of all where that element is among its competing phases."], "values": {"unscreened_plasma_energy_of_free_electrons_eV": 3.72, "least_unscreened_plasma_energy_over_polarisations_eV": 2.71, "polarisation_of_plasmon_and_onset": "along b", "lowest_plasmon_eV": 15.98, "interband_onset_eV": null, "reflectance_percent": {"450 nm": 50, "550 nm": 48, "633 nm": 52, "650 nm": 52}, "permittivity_at_633_nm": {"ε1": 2.1, "ε2": 19}, "interband_ε2": {"0.5 eV": 64, "0.75 eV": 43, "1 eV": 28, "1.25 eV": 26, "1.5 eV": 22, "2 eV": 19, "3 eV": 15, "5 eV": 9.9}, "colour_CIELAB": {"L*": 76, "a*": 3, "b*": -1, "C*": 3}, "sunlight_absorbed_by_an_opaque_piece_percent": 45, "daylight_through_a_10_nm_film_percent": 25, "width_of_hyperbolic_range_eV": 0.0, "absorption_of_a_small_sphere_in_water_um2_per_um3": {"400 to 700 nm": 14, "700 to 1350 nm": 5.6}, "mean_interband_ε2_from_800_to_2500_nm": 34}, "structure": {"cell": {"a": 4.151, "b": 4.116, "c": 16.775}, "sites": [["Y", "2a", 0, 0, 0], ["Y", "2b", 0.5, 0, 0.2176], ["Co", "2a", 0, 0, 0.7944], ["Cu", "2b", 0.5, 0, 0.44], ["Ge", "2a", 0, 0, 0.3597], ["Ge", "2a", 0, 0, 0.6595], ["Ge", "2b", 0.5, 0, 0.5768], ["Ge", "2b", 0.5, 0, 0.8581]], "relaxed_in": "r²SCAN", "starting_structure": "a calculated one from the Open Quantum Materials Database"}, "ground_state": {"method": "r²SCAN", "program": "dft", "energy_above_hull_meV_per_atom": 22, "magnetic_order": "none"}, "notes_on_the_results": {"notes": ["The free electrons' plasma energy is 3.72 eV (4.0 along a, 4.2 along b and 2.7 along c). The plasmon is given for light polarised along b, where the crystal conducts best. That polarisation's ε₁ first rises through zero at 1.03 eV, but with an ε₂ of 15 that is too damped to count as a plasmon. The lowest zero that is sharp, or has little loss, is the plasmon at 15.98 eV.", "For light polarised along b, the ε₂ of the transitions between bands is already over 1 at 0.3 eV, the lowest energy that is looked at, so no onset is given. A clear window, in which it stays under 1 just above the plasmon, is looked for only where the plasmon lies under 5 eV.", "At 633 nm, by axis, ε is −2.1 + 18i along a, 4.5 + 19i along b and 3.8 + 21i along c. Depending on the polarisation, it reflects 54% along a, 49% along b and 52% along c, a contrast of 5 points.", "The absorption of a small sphere of it in water has no strong, clear peak between 0.5 and 5 eV, but rises to 53 μm² per μm³ by 5 eV. The sphere's plasmon needs ε₁ near −3.5 and a small ε₂.", "From 1.04 eV to 2.20 eV, ε₁ is negative for one polarisation and positive for another, and that is the widest of several such stretches. But to count as hyperbolic it has to be larger in size than ε₂ in both, and no such range is 0.05 eV wide. Within that stretch it comes nearest at 1.64 eV, where ε is −7.0 + 24i along a, 5.5 + 19i along b and 8.9 + 21i along c."]}, "run_times": {"this_property": ["r²SCAN single point with independent-particle optics (8 atoms, 540 k-points, 270-point k-mesh for the optics, 116 bands, k·p interpolation between the k-points): 2.5 min on 4 vCPUs (AMD EPYC)."]}}